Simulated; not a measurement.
{"title": "AsH₂C(CH₃)₃(g) → AsHC(CH₃)₃* + H*, at facing atoms of two dimer rows (bare Si and bare Si) on Si(001)-2×1", "sort": "dissociative adsorption", "process": "epitaxy on Si from the vapour, or its doping, pretreatment or contamination", "equation": "AsH₂C(CH₃)₃(g) → AsHC(CH₃)₃* + H*", "surface": "Si(001)-2×1: rows of dimers, eight to a cell. It is clean. The site is facing atoms of two dimer rows (Si and Si), which are bare. In the equation, * marks a group on the surface.", "molecules": ["tert-butylarsine"], "series": [{"series": "dissociative adsorption, as the site changes (reaction: AsH₂C(CH₃)₃(g) → AsHC(CH₃)₃* + H*; crystal: Si; face: (001)-2×1; cover of the other sites: none)", "what_changes": "the site", "here": "at facing atoms of two dimer rows (bare Si and bare Si)"}, {"series": "dissociative adsorption, as the reaction changes (crystal: Si; face: (001)-2×1; cover of the other sites: none; at facing atoms of two dimer rows (bare Si and bare Si))", "what_changes": "the reaction", "here": "AsH₂C(CH₃)₃(g) → AsHC(CH₃)₃* + H*"}], "method": {"slab": "The slab has 7 atomic layers, and was built at the bulk's r²SCAN+rVV10 lattice constants. Its lowest two layers are held, as is the underside's ending of H. The top's reconstruction and cover were chosen, and weren't tested against others. For this record DFT relaxed all but the 64 held atoms of the slab's 144 (Si₁₁₂H₃₂), in a periodic cell of 15.37 by 15.37 Å at 90° (2.36 nm²) that is 27.5 Å high. Any DFT that went into making the slab beforehand, as for its lattice constants, was done in our DFT code, another plane-wave PAW code.", "dft": "Plane-wave PAW DFT in VASP 6.6.1, with a cutoff of 500 eV, the single k-point (0.25, 0.25), Gaussian smearing of 0.02 eV and a dipole correction. Each gas is one molecule in a box, at the same cutoff. The PAW datasets are VASP's As_d, C_GW_new, H_GW and Si, whose projectors are applied in real space on slabs. Structures were converged on r²SCAN+rVV10's own forces, to 0.03 eV/Å unless a doubt says otherwise, by our optimiser, in which a learned potential only chooses the next point. Each energy is then a single point from a fresh start, with its total moment held at a whole number. Where a closed shell on a slab had orbitals that polarise easily, or a narrow gap, a start with opposed moments was tried too, and a triplet if that won, if the gap was narrow or, in r²SCAN+rVV10, if one atom had filled and empty levels close together. A molecule with a small gap was tried at other total moments. Other methods began from r²SCAN+rVV10's moments, and on a slab kept an open shell's total. The lowest state is given, and that search can miss a lower one. The values in HSE06-D3(BJ), rev-vdW-DF2 and RPBE are such single points on r²SCAN+rVV10's structures, and not those methods' own minima or saddles. RPBE has no dispersion term, so can put a state that dispersion binds, as it does a large adsorbed molecule, far too high. Short launches in RPBE start each run, seed its spins, and print the charges of r²SCAN+rVV10's orbitals, which they then hold still. Their energies and forces, of which VASP can warn, aren't used.", "search": "Paths were searched with the potential PET-MAD (PET-MAD-S 1.6, learned from r²SCAN without spin), with D3(BJ) added. From 2 choices of reacting atoms it relaxed 112 poses with the bonds half made, tried to climb from 16 of them to saddles, and drove the bonds from 10 other starts, and found 24 paths, repeats included. One of the lowest paths was then tried in DFT. A lower path, or another reaction altogether, may exist. Any barrier between the gas and the path's start wasn't searched for in DFT."}, "known_errors": ["This sort of step missed our check against measurements. Against 3 measured activation energies of hydrides' and HCl's sticking on Si(001) and Ge(001), with zero-point terms added and the lowest of our mechanisms for each, r²SCAN+rVV10 was off by 0.33 eV on average (98% of their mean size), and too low in each. On the same structures the error was 0.26 eV (77%) in HSE06-D3(BJ), 0.21 eV (62%) in rev-vdW-DF2, 0.19 eV (57%) in RPBE. An apparent activation energy of sticking is only a rough measure of the saddle's energy from the gas. These checks, and any counts of repeated searches, are from calculations in our DFT code, another code. On our DFT code's structures for 81 cases, VASP's barriers and energies differed from that code's by a mean 0.016 eV in r²SCAN+rVV10 (1.4% of their mean size), by 0.009 eV or less in HSE06-D3(BJ) and RPBE (under 1%), and by 0.031 eV in rev-vdW-DF2 (3%). In the 38 quickest of 64 cases that were repeated whole, r²SCAN+rVV10's values differed by a median 0.013 eV (1%). But three of those searches ended with another path or site, and had values up to fourfold, or 1.5 eV, apart.", "In 94 random steps of this kind, a second search with two to four times the tries found a path more than 0.1 eV lower, or one with no barrier, in 6, where barriers averaged 1.0 eV. Six slower ones hadn't ended, and neither search can find a mechanism that wasn't among its routes.", "In our DFT code, a finer k-mesh moved barriers and reaction energies by under 0.01 eV on average (under 1%), and by 0.17 eV at most.", "Energies are electronic ones, extrapolated to no smearing, with no zero-point, thermal or entropy terms and no spin–orbit coupling. They hold for this slab and coverage, and the slab's size wasn't varied for this case."], "doubts": ["Some of these results are doubtful; see the notes after them."], "reacting_bonds": {"site_and_mechanism": "AsHC(CH₃)₃ goes to a surface Si atom and H to the other", "bonds_to_form": ["As145–Si11", "H159–Si10"], "bonds_to_break": ["As145–H159"]}, "outcome": "No barrier was found along this path. DFT followed it downhill to the reacted state. It starts 0.26 eV below the reactants apart, with the gas's nearest atom 3.6 Å from one of the surface's. The gas can also stay whole, as the adsorbed complex, and the barrier from that is unknown.", "values": [{"quantity": "barrier from the path's start to its end", "definition": "No saddle was found, in r²SCAN+rVV10. The other methods didn't test that.", "eV": {"r²SCAN+rVV10": 0.0}}, {"quantity": "adsorption energy", "definition": "The energy of the adsorbed complex less that of the reactants apart. It's negative where the gas binds, before it reacts. Only places near the reacting sites were searched.", "eV": {"r²SCAN+rVV10": -1.52, "HSE06-D3(BJ)": -1.76, "rev-vdW-DF2": -1.36, "RPBE": -0.57}, "agreement": "The slab's 3 methods with dispersion agree on the sign, and span 0.40 eV, or 26% of r²SCAN+rVV10's value. RPBE, without dispersion, has the same sign as r²SCAN+rVV10."}, {"quantity": "reaction energy", "definition": "The energy of the path's end less that of the reactants apart. It's negative where the step releases energy. The product is the minimum in which this path ends, relaxed again from a start with unpaired spins, and may not be the lowest.", "eV": {"r²SCAN+rVV10": -2.54, "HSE06-D3(BJ)": -2.59, "rev-vdW-DF2": -2.09, "RPBE": -1.28}, "agreement": "The slab's 3 methods with dispersion agree on the sign, and span 0.50 eV, or 20% of r²SCAN+rVV10's value. RPBE, without dispersion, has the same sign as r²SCAN+rVV10."}], "notes": ["HSE06-D3(BJ)'s exact exchange is on VASP's coarser grid (PRECFOCK = Fast). "], "states": {"about": "All of these are r²SCAN+rVV10's, unless a key names another method. An atom's number is its place in the cell, and a bonded neighbour is any atom within about 1.3 times the sum of the covalent radii, which at a saddle can be a mere contact. Energies count from the surface before the step, with any arriving gas far away. Stiff vibrations are the harmonic ones above 1300 cm⁻¹, of the atoms around the reacting bonds alone. An atom's moment is that within its Voronoi cell. A slab's gap and edges are those of the whole thin slab at its k-points, surface states and underside included, so they aren't the material's own. Those points omit Γ, so they can overstate even the slab's gap, and serve only to compare states. Where a molecule has no bound empty level, its LUMO is a state of its box. The dipole is the whole cell's, and is positive where its positive end is on top. Bader's charges are left out where their basins were doubtful, and on a slab with covalent bonds between like atoms, where their signs can mislead. Hirshfeld's are on another scale, and are usually several times smaller. ", "in_order": [{"state": "the surface before the step", "is": "a minimum", "bonded_neighbours_Å": {"Si10": "Si22 2.33, Si26 2.33, Si9 2.34", "Si11": "Si12 2.34, Si23 2.39, Si27 2.39"}, "hirshfeld_charges_e": {"Si10": 0.1, "Si11": -0.08}, "gap_eV": {"r²SCAN+rVV10": 0.58, "HSE06-D3(BJ)": 0.94}, "band_edges_from_the_vacuum_eV": {"r²SCAN+rVV10": {"highest_filled": -5.35, "lowest_empty": -4.77}, "HSE06-D3(BJ)": {"highest_filled": -5.5, "lowest_empty": -4.56}}, "dipole_e_Å": -0.33}, {"state": "the arriving gas", "is": "a molecule of AsC₄H₁₁", "lengths_Å": {"As145–H159": 1.52}, "stiff_vibrations_per_cm": [2152, 2167], "bonded_neighbours_Å": {"As145": "H159 1.52, H160 1.52, C146 2.01", "H159": "As145 1.52"}, "hirshfeld_charges_e": {"As145": 0.11, "H159": -0.04}, "homo_lumo_gap_eV": {"r²SCAN+rVV10": 5.73, "HSE06-D3(BJ)": 5.98}}, {"state": "the adsorbed complex", "is": "a minimum off the path, the lowest that was found with the gas whole, which may lie at another site", "energy_eV": -1.52, "lengths_Å": {"As145–H159": 1.51, "As145–Si10": 2.41, "As145–Si22": 3.59}, "stiff_vibrations_per_cm": [2166, 2234], "bonded_neighbours_Å": {"Si10": "Si26 2.36, Si22 2.37, Si9 2.43, As145 2.41", "Si22": "Si37 2.34, Si10 2.37, Si38 2.38, Si6 2.39", "As145": "H160 1.50, H159 1.51, C146 1.99, Si10 2.41", "H159": "As145 1.51"}, "hirshfeld_charges_e": {"Si10": 0.03, "Si22": -0.02, "As145": 0.28, "H159": 0.0}, "gap_eV": {"r²SCAN+rVV10": 0.57, "HSE06-D3(BJ)": 0.93}, "dipole_e_Å": 0.52, "other_bonds_since_the_reactants": "Si10–As145 formed"}, {"state": "the path's start", "is": "no minimum, but the point from which DFT's free relaxation began, as the potential's search placed it", "energy_eV": -0.26, "lengths_Å": {"As145–Si11": 3.57, "H159–Si10": 4.07, "As145–H159": 1.52}}, {"state": "the path's end", "is": "a minimum", "energy_eV": -2.54, "lengths_Å": {"As145–Si11": 2.38, "H159–Si10": 1.49, "As145–H159": 3.52}, "stiff_vibrations_per_cm": [2135, 2163], "bonded_neighbours_Å": {"Si10": "H159 1.49, Si22 2.36, Si26 2.36, Si9 2.40", "Si11": "Si27 2.36, Si23 2.36, Si12 2.40, As145 2.38", "As145": "H160 1.53, C146 2.02, Si11 2.38", "H159": "Si10 1.49"}, "hirshfeld_charges_e": {"Si10": 0.06, "Si11": 0.04, "As145": 0.09, "H159": -0.07}, "moments_muB": {"cell": 0.0, "Si12": -0.63, "Si9": 0.63}, "gap_eV": {"r²SCAN+rVV10": 0.6, "HSE06-D3(BJ)": 0.94}, "dipole_e_Å": 0.06}]}, "structures": {"about": "Positions in Å of the reacting groups and the atoms that hold them, with the vacuum along +z. The slab is periodic in its plane, so two bonded atoms may be printed a cell apart. The minima and saddles are r²SCAN+rVV10's.", "the path's start": "Si9 0.61 7.68 15.25; Si10 2.85 7.69 14.55; Si11 8.32 7.68 15.25; Si12 10.54 7.69 14.53; Si22 3.74 5.66 13.80; Si23 7.80 5.86 13.80; Si26 3.74 9.71 13.81; Si27 7.80 9.50 13.81; As145 6.41 7.18 18.22; C146 5.42 7.02 19.97; C147 6.38 6.37 20.97; H148 5.87 6.21 21.92; H149 6.74 5.40 20.62; H150 7.25 7.01 21.16; C151 4.97 8.38 20.49; H152 4.45 8.25 21.45; H153 5.81 9.05 20.65; H154 4.27 8.86 19.80; C155 4.22 6.11 19.72; H156 3.66 5.97 20.65; H157 3.54 6.53 18.98; H158 4.54 5.11 19.38; H159 5.47 8.21 17.62; H160 7.36 8.26 18.71", "the path's end": "Si9 0.82 7.68 14.93; Si10 3.21 7.68 14.98; Si11 8.44 7.70 15.01; Si12 10.83 7.68 14.93; Si22 3.73 5.70 13.80; Si23 7.79 5.81 13.74; Si26 3.74 9.66 13.80; Si27 7.80 9.57 13.71; As145 7.13 8.07 16.96; C146 7.36 6.41 18.09; C147 8.79 5.91 18.12; H148 8.86 5.02 18.75; H149 9.14 5.62 17.12; H150 9.48 6.66 18.51; C151 6.90 6.81 19.50; H152 6.94 5.93 20.15; H153 7.55 7.57 19.93; H154 5.88 7.19 19.50; C155 6.41 5.36 17.52; H156 6.44 4.45 18.13; H157 5.38 5.71 17.48; H158 6.70 5.07 16.50; H159 3.68 7.68 16.39; H160 8.25 8.87 17.62"}, "notes_on_the_results": {"doubts": ["A further relaxation, which began with an unpaired electron on each lone dangling bond, lowered the path's end by 0.30 eV in r²SCAN+rVV10, and the values use that form. The way to it wasn't calculated, and any other state with two such bonds may be too high by about as much."]}, "run_times": ["relaxations with the learned potential PET-MAD and D3(BJ) (144 atoms): 48 s on 8 vCPUs (AMD EPYC).", "r²SCAN+rVV10 relaxation in VASP, with the learned potential PET-MAD choosing the steps, 6 runs (144 to 162 atoms): 600 to 2,897 s each on 32 vCPUs (AMD EPYC, Intel Xeon).", "r²SCAN+rVV10 single point in VASP, after a rough start in RPBE, 7 runs (144 to 160 atoms): 917 to 4,821 s each on 32 vCPUs (AMD EPYC, Intel Xeon).", "search for the step's paths with the learned potential PET-MAD and D3(BJ) (160 atoms): 3,576 s on 16 vCPUs (AMD EPYC).", "r²SCAN+rVV10 relaxation of a molecule in VASP, with the learned potential PET-MAD choosing the steps (16 atoms): 1,611 s on 8 vCPUs (AMD EPYC).", "r²SCAN+rVV10 single point of a molecule in VASP, after a rough start in RPBE (16 atoms): 206 s on 8 vCPUs (AMD EPYC).", "r²SCAN+rVV10 search for saddles and their ends in VASP, with the learned potential PET-MAD choosing the steps (160 atoms): 6,611 s on 32 vCPUs (Intel Xeon).", "rev-vdW-DF2 single point of a molecule in VASP, after a rough start in RPBE (16 atoms): 117 s on 8 vCPUs (Intel Xeon).", "RPBE single point of a molecule in VASP, after a rough start in RPBE (16 atoms): 42 s on 8 vCPUs (Intel Xeon).", "HSE06-D3(BJ) single point of a molecule in VASP, after a rough start in RPBE (16 atoms): 48 s on 8 vCPUs (Intel Xeon).", "rev-vdW-DF2 single point in VASP, after a rough start in RPBE, 2 runs (144 to 160 atoms): 608 to 630 s each on 16 vCPUs (AMD EPYC, Intel Xeon).", "RPBE single point in VASP, after a rough start in RPBE, 2 runs (144 to 160 atoms): 362 to 668 s each on 16 vCPUs (AMD EPYC).", "HSE06-D3(BJ) single point in VASP, after a rough start in RPBE, 3 runs (144 to 160 atoms): 1,834 to 6,054 s each on 32 vCPUs (AMD EPYC).", "rev-vdW-DF2 single point in VASP, after a rough start in RPBE (160 atoms): 679 s on 32 vCPUs (AMD EPYC).", "RPBE single point in VASP, after a rough start in RPBE (160 atoms): 585 s on 32 vCPUs (AMD EPYC).", "r²SCAN+rVV10 force constants by finite differences in VASP, 3 runs (144 to 160 atoms): 10,186 to 20,865 s each on 32 vCPUs (AMD EPYC, Intel Xeon).", "r²SCAN+rVV10 force constants by finite differences in VASP (16 atoms): 2,206 s on 8 vCPUs (Intel Xeon)."]}